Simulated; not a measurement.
{"formula": "Fr4Tl5As", "space_group": "I4", "property": "electric field gradients and quadrupole couplings", "method": {"name": "r²SCAN", "program": "dft", "known_error": "In our tests on 74 crystals, 83 quadrupole couplings of various elements lay typically 10% from the measured ones, and within 25% four times in five, though small ones can be far off."}, "notes": ["The gradients are for atoms at rest. Vzz is the tensor's principal value of largest size. A coupling is the size of eQVzz/h, for the isotope's tabulated quadrupole moment Q (Stone, IAEA, INDC(NDS)-0833, 2021). A site's number counts its element's sites in the structure's order.", "Spin–orbit coupling is left out, which can move the gradients at and beside Tl. In our tests it moved some heavy elements' by next to nothing, and Bi's in Bi₂Se₃ by over half.", "The remaining notes are on the crystal's structure and ground state.", "Nearly all the compounds of Fr from which the hull is built are copies of like elements' compounds, so a missing competing phase is likelier than usual.", "With spin–orbit coupling a gap in r²SCAN is usually too narrow, so it needn't be nearer the real one than the gap without."], "caution": "The crystal's structure or ground state is in some doubt; see the notes after the results.", "structure": {"cell": {"a": 11.187, "c": 7.922}, "sites": [["Fr", "8c", 0.0586, 0.2846, 0], ["Tl", "2a", 0, 0, 0.7104], ["Tl", "8c", 0.0726, 0.2102, 0.4894], ["As", "2a", 0, 0, 0.3047]], "relaxed_in": "r²SCAN", "starting_structure": "a guess, made by putting other elements into another crystal's structure, with its cell estimated from like compounds, by learned potentials and a fit to DFT's volumes"}, "values": {"sites": {"Fr": {"Vzz_1e21_V_per_m2": 6.56, "asymmetry": 0.73}, "Tl1": {"Vzz_1e21_V_per_m2": 54.7, "asymmetry": 0.0}, "Tl2": {"Vzz_1e21_V_per_m2": -26.8, "asymmetry": 0.52}, "As": {"Vzz_1e21_V_per_m2": 3.59, "asymmetry": 0.0, "Vzz_axis": "along c (towards a neighbouring Tl)", "isotope": "75As", "quadrupole_coupling_size_MHz": 27.0, "highest_NQR_line_MHz": 13.5}}}, "ground_state": {"method": "r²SCAN", "program": "dft", "energy_above_hull_meV_per_atom": 1, "magnetic_order": "none"}, "notes_on_the_results": {"notes": ["By Löwdin's projections, As's p orbital along the axis of Vzz holds 1.24 electrons, and the two across it 1.22 each on average. These counts move charge from anions to cations, so they compare only between sites with like neighbours, and to about 0.03 electron. In our tests an imbalance of under 0.2 electron followed the gradient poorly.", "We haven't compared a gradient at Fr, Tl1 and Tl2 with measurement, so the known error doesn't cover it.", "The remaining notes are on the crystal's structure and ground state.", "In r²SCAN, a gap as narrow as this crystal's is often half the real one, or less."]}, "run_times": {"this_property": ["r²SCAN single point with electric field gradients (10 atoms, 96 k-points): 39 s on 4 vCPUs (Intel Xeon).", "r²SCAN single point (10 atoms, 96 k-points): 53 s on 4 vCPUs (Intel Xeon).", "Together these used 6.1 vCPU-minutes."]}}